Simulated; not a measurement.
{"material": "amorphous Hf₀.₈Ti₀.₂O₂ on monolayer MoS₂", "family": "amorphous insulators on monolayer channels", "design": {"channel": "MoS2", "host": "Hf", "guest": "Ti", "share": 0.2, "nitrogen": 0}, "what": "one cell of amorphous Hf₀.₈Ti₀.₂O₂", "formula": "Hf28Ti7O70", "method": "Quenched from the melt with the learned potential PET-MAD, which also gave the vibrations, and relaxed with its cell in r²SCAN (our DFT code). The gap with vibrations is from one snapshot, so its difference from the gap at rest is noisy. A gap is at Γ. It passes over one filled level for every 20 anions, and up to as many empty ones that are spread over fewer than ten atoms. The optical permittivity is from r²SCAN in VASP.", "check_against_measurements": {"summary": "This method failed its check, against 20 barriers for holes by photoemission on MoS₂ and WS₂ of one or more layers. A change of insulator was 1.31 eV off (root mean square), where 0.5 was allowed and predicting no change gives 1.28. The values were 1.0 eV off, and the worst, one each of TiO₂ and ZnO, 2.5 eV. Three changes of channel on silica were 0.95 eV off, against 0.57. Six conduction edges by internal photoemission were from 0.4 eV too low to 1.4 eV too high. These figures are from before hydrogen was tethered to the anions in the melt. The channel's gap, which the barrier for electrons subtracts, is unchecked, as are the density, the permittivity and the bonds.", "properties": {}}, "caveats": ["By our own rule, a cell is partly crystallised if its cations' strongest Bragg peak is over half a perfect crystal's. Glassy ones have 0.15 to 0.4 of it, and some lie between.", "The hybrid's gaps of these glasses can miss those of real films by about 2 eV either way. Silica's is 9.9 eV against a measured 8.9 (Afanas'ev and Stesmans, 2000)."], "quench_ps": 13.8, "partly_crystallised": false, "density_g_cm3": 7.662, "optical_permittivity_zz": 4.049, "gap_ev": {"r2scan": 3.892, "hse06": 5.156, "dielectric_dependent_pbe0": 5.9, "dielectric_dependent_pbe0_with_vibrations": 5.68}, "cations": {"Hf": {"anions_around": 6.25, "median_bond_angstrom": 2.096}, "Ti": {"anions_around": 5.286, "median_bond_angstrom": 1.924}}, "largest_force_left_ev_angstrom": 0.043, "structure_from_learned_potential": {"lattice_angstrom": [[11.218, 0.0, 0.0], [0.0, 11.218, 0.0], [0.0, 0.0, 11.218]], "sites_fractional": [["Hf", 0.7045, 0.0194, 0.1703], ["O", 0.068, 0.9563, 0.1316], ["O", 0.1735, 0.9518, 0.8289], ["Hf", 0.226, 0.0118, 0.4901], ["O", 0.5346, 0.537, 0.9803], ["O", 0.31, 0.1369, 0.1733], ["O", 0.3937, 0.0408, 0.4184], ["O", 0.3627, 0.8632, 0.9066], ["O", 0.91, 0.1856, 0.9626], ["O", 0.0818, 0.3857, 0.9328], ["O", 0.6984, 0.1874, 0.8075], ["O", 0.4358, 0.8345, 0.5888], ["O", 0.6646, 0.3365, 0.5503], ["O", 0.6953, 0.6848, 0.8056], ["Ti", 0.949, 0.1182, 0.587], ["Hf", 0.0955, 0.8826, 0.9715], ["Ti", 0.4494, 0.1694, 0.0848], ["O", 0.1026, 0.0851, 0.5877], ["Hf", 0.6311, 0.6582, 0.0812], ["Hf", 0.6177, 0.2075, 0.4136], ["O", 0.3476, 0.3049, 0.0136], ["Hf", 0.5578, 0.1111, 0.7363], ["Hf", 0.5371, 0.9327, 0.4634], ["O", 0.5278, 0.5809, 0.2183], ["O", 0.6469, 0.0357, 0.3495], ["O", 0.1967, 0.1603, 0.3853], ["O", 0.5776, 0.9342, 0.7903], ["Hf", 0.2027, 0.3878, 0.0864], ["O", 0.5879, 0.0907, 0.5632], ["O", 0.7861, 0.4034, 0.894], ["O", 0.906, 0.7816, 0.7168], ["O", 0.0867, 0.2773, 0.1725], ["Hf", 0.0613, 0.6822, 0.7426], ["Hf", 0.2277, 0.4227, 0.7438], ["O", 0.337, 0.4379, 0.6153], ["Ti", 0.4774, 0.4023, 0.9132], ["O", 0.7101, 0.0612, 0.9874], ["O", 0.0077, 0.7259, 0.2329], ["O", 0.4313, 0.697, 0.7836], ["Hf", 0.9035, 0.2816, 0.2503], ["Hf", 0.2998, 0.8363, 0.7291], ["O", 0.1529, 0.1333, 0.964], ["Hf", 0.8358, 0.7562, 0.9008], ["Hf", 0.2839, 0.1099, 0.821], ["Hf", 0.9682, 0.9028, 0.3072], ["Ti", 0.6075, 0.6301, 0.3621], ["O", 0.854, 0.3795, 0.1049], ["Hf", 0.7426, 0.2575, 0.9991], ["O", 0.3218, 0.0152, 0.6705], ["O", 0.7682, 0.1837, 0.1664], ["Ti", 0.8172, 0.3947, 0.4897], ["Hf", 0.3658, 0.5372, 0.283], ["Hf", 0.508, 0.4332, 0.5837], ["Hf", 0.3509, 0.6724, 0.9526], ["O", 0.8284, 0.0138, 0.6689], ["O", 0.5632, 0.4198, 0.7714], ["O", 0.9651, 0.1112, 0.2801], ["O", 0.1011, 0.5229, 0.6874], ["O", 0.729, 0.6639, 0.2371], ["O", 0.4308, 0.0833, 0.9358], ["O", 0.8242, 0.9034, 0.2098], ["O", 0.9159, 0.9237, 0.9187], ["O", 0.8458, 0.4721, 0.6255], ["O", 0.9622, 0.1667, 0.7533], ["O", 0.6049, 0.5861, 0.6204], ["O", 0.902, 0.5814, 0.8224], ["O", 0.9298, 0.4461, 0.3498], ["O", 0.75, 0.3042, 0.349], ["Hf", 0.8786, 0.6177, 0.3201], ["O", 0.9218, 0.9841, 0.4691], ["O", 0.2127, 0.7641, 0.0631], ["O", 0.3291, 0.4874, 0.8769], ["O", 0.1817, 0.2506, 0.766], ["O", 0.2125, 0.7015, 0.8339], ["O", 0.6716, 0.8443, 0.5651], ["O", 0.9104, 0.2544, 0.5103], ["O", 0.4773, 0.5359, 0.4289], ["O", 0.7432, 0.5569, 0.4297], ["O", 0.1562, 0.7957, 0.6305], ["O", 0.5261, 0.0111, 0.1234], ["O", 0.5159, 0.2155, 0.2464], ["O", 0.2953, 0.5523, 0.1055], ["O", 0.2959, 0.3762, 0.2615], ["Hf", 0.3573, 0.2195, 0.337], ["Hf", 0.9269, 0.4967, 0.9841], ["O", 0.6862, 0.8197, 0.0045], ["O", 0.9017, 0.7596, 0.428], ["O", 0.1448, 0.9422, 0.349], ["O", 0.4234, 0.2223, 0.7584], ["Hf", 0.5683, 0.7481, 0.6882], ["O", 0.0662, 0.5263, 0.1121], ["Hf", 0.845, 0.8592, 0.5718], ["Hf", 0.131, 0.1015, 0.2154], ["Ti", 0.1481, 0.6617, 0.1712], ["Hf", 0.5223, 0.9143, 0.968], ["O", 0.8071, 0.6234, 0.0279], ["O", 0.4614, 0.2904, 0.4628], ["O", 0.2338, 0.6469, 0.309], ["O", 0.556, 0.7805, 0.3693], ["Hf", 0.8341, 0.0647, 0.8429], ["O", 0.4791, 0.7543, 0.0566], ["O", 0.5643, 0.286, 0.01], ["Ti", 0.0516, 0.2265, 0.8846], ["Hf", 0.7366, 0.5114, 0.755], ["O", 0.0143, 0.7249, 0.9342]]}, "structure_after_r2scan": {"lattice_angstrom": [[11.047, -0.278, 0.133], [-0.278, 10.996, 0.476], [0.133, 0.476, 11.543]], "sites_fractional": [["Hf", 0.6934, 0.0219, 0.1788], ["O", 0.042, 0.9528, 0.1185], ["O", 0.192, 0.956, 0.8173], ["Hf", 0.1756, 0.9742, 0.4809], ["O", 0.5338, 0.5595, 0.0013], ["O", 0.3017, 0.1202, 0.1801], ["O", 0.3602, 0.0113, 0.4298], ["O", 0.3822, 0.8701, 0.9033], ["O", 0.9069, 0.1892, 0.9533], ["O", 0.0851, 0.3977, 0.9298], ["O", 0.7077, 0.218, 0.7976], ["O", 0.4261, 0.8064, 0.5926], ["O", 0.6485, 0.2933, 0.5618], ["O", 0.7025, 0.6764, 0.7726], ["Ti", 0.9845, 0.123, 0.5982], ["Hf", 0.0854, 0.9039, 0.9594], ["Ti", 0.4436, 0.1674, 0.092], ["O", 0.1462, 0.0981, 0.5972], ["Hf", 0.6375, 0.6718, 0.0899], ["Hf", 0.6004, 0.194, 0.4072], ["O", 0.347, 0.3045, 0.0315], ["Hf", 0.5746, 0.1333, 0.7009], ["Hf", 0.5175, 0.9138, 0.4649], ["O", 0.5183, 0.5832, 0.2277], ["O", 0.6305, 0.0231, 0.3454], ["O", 0.1648, 0.1427, 0.3667], ["O", 0.6319, 0.9873, 0.8019], ["Hf", 0.2076, 0.4053, 0.0807], ["O", 0.5814, 0.0652, 0.5455], ["O", 0.7967, 0.4132, 0.9039], ["O", 0.9145, 0.7981, 0.6995], ["O", 0.0824, 0.275, 0.1595], ["Hf", 0.0681, 0.7009, 0.7348], ["Hf", 0.2258, 0.4663, 0.7706], ["O", 0.3533, 0.4849, 0.6547], ["Ti", 0.4811, 0.4177, 0.9462], ["O", 0.7053, 0.0675, 0.9952], ["O", 0.9949, 0.7196, 0.2291], ["O", 0.4522, 0.7051, 0.8018], ["Hf", 0.9044, 0.2797, 0.2489], ["Hf", 0.3245, 0.8461, 0.7354], ["O", 0.1475, 0.1146, 0.9541], ["Hf", 0.8309, 0.7592, 0.8758], ["Hf", 0.3003, 0.122, 0.8113], ["Hf", 0.9502, 0.8932, 0.2873], ["Ti", 0.6001, 0.608, 0.3659], ["O", 0.8632, 0.3837, 0.105], ["Hf", 0.7478, 0.2613, 0.0036], ["O", 0.4015, 0.0208, 0.7111], ["O", 0.7604, 0.1905, 0.1718], ["Ti", 0.8138, 0.369, 0.4977], ["Hf", 0.3515, 0.5336, 0.2925], ["Hf", 0.4834, 0.3947, 0.5904], ["Hf", 0.3638, 0.6873, 0.9676], ["O", 0.8325, 0.0305, 0.656], ["O", 0.5665, 0.4256, 0.8158], ["O", 0.944, 0.0916, 0.2702], ["O", 0.1005, 0.5445, 0.6799], ["O", 0.7325, 0.6433, 0.2416], ["O", 0.4273, 0.1059, 0.9361], ["O", 0.7948, 0.8861, 0.2024], ["O", 0.9122, 0.9319, 0.8971], ["O", 0.8425, 0.44, 0.628], ["O", 0.9793, 0.1674, 0.7549], ["O", 0.6039, 0.5392, 0.6198], ["O", 0.9075, 0.589, 0.8097], ["O", 0.9298, 0.4384, 0.3486], ["O", 0.7566, 0.2774, 0.3645], ["Hf", 0.8741, 0.6095, 0.3351], ["O", 0.9777, 0.9821, 0.4888], ["O", 0.205, 0.7783, 0.0507], ["O", 0.3221, 0.4976, 0.9175], ["O", 0.2038, 0.2802, 0.7808], ["O", 0.2247, 0.6899, 0.8203], ["O", 0.6616, 0.8372, 0.5711], ["O", 0.9324, 0.2522, 0.5138], ["O", 0.462, 0.5119, 0.4333], ["O", 0.7334, 0.5252, 0.4348], ["O", 0.1734, 0.8311, 0.6179], ["O", 0.5195, 0.0111, 0.1217], ["O", 0.5018, 0.2069, 0.2529], ["O", 0.2977, 0.5696, 0.1197], ["O", 0.2863, 0.3695, 0.2607], ["Hf", 0.3347, 0.2011, 0.3394], ["Hf", 0.9343, 0.5137, 0.9805], ["O", 0.6861, 0.8178, 0.9705], ["O", 0.8816, 0.7671, 0.426], ["O", 0.1291, 0.9247, 0.3204], ["O", 0.4377, 0.2473, 0.7123], ["Hf", 0.5602, 0.6992, 0.6677], ["O", 0.0715, 0.537, 0.1035], ["Hf", 0.8401, 0.8762, 0.5679], ["Hf", 0.1195, 0.094, 0.1999], ["Ti", 0.1449, 0.6713, 0.1703], ["Hf", 0.5398, 0.937, 0.9619], ["O", 0.8055, 0.6304, 0.0169], ["O", 0.4384, 0.2714, 0.4617], ["O", 0.2211, 0.6457, 0.3096], ["O", 0.5556, 0.7579, 0.3873], ["Hf", 0.8133, 0.0756, 0.8324], ["O", 0.4873, 0.7726, 0.0694], ["O", 0.5691, 0.2925, 0.0311], ["Ti", 0.0571, 0.2298, 0.8826], ["Hf", 0.7434, 0.4961, 0.7546], ["O", 0.0156, 0.7355, 0.9148]]}, "run_times": ["r²SCAN and HSE06 on the channel in our DFT code, 2 runs (3 to 12 atoms): 8 to 30 s each on 16 vCPUs (AMD EPYC, Intel Xeon).", "melt, quench and vibrations of the glass with PET-MAD, 6 runs (105 atoms): 1,038 to 2,885 s each on 4 vCPUs (AMD EPYC, Intel Xeon).", "r²SCAN relaxation of the glass in our DFT code, 6 runs (105 atoms): 262 to 854 s each on 16 vCPUs (AMD EPYC, Intel Xeon).", "levels of the glass in our DFT code, once with HSE06 and twice with dielectric-dependent PBE0, 6 runs (105 atoms): 416 to 771 s each on 16 vCPUs (AMD EPYC, Intel Xeon).", "melt and quench of the film with PET-MAD, 16 runs (117 atoms): 1,261 to 2,644 s each on 4 vCPUs (AMD EPYC).", "relaxation of the sheet on the film with PET-MAD and D3, 16 runs (153 atoms): 411 to 846 s each on 4 vCPUs (AMD EPYC).", "r²SCAN+rVV10 relaxation of the stack in our DFT code, 16 runs (153 atoms): 72 to 217 s each on 16 vCPUs (AMD EPYC, Intel Xeon)."]}